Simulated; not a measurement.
{"film": "amorphous Ga–Zn oxide (Ga:Zn = 1:1)", "defect": "one added H", "series": "Added H atoms in amorphous Ga–Zn oxide (Ga:Zn = 1:1), from site to site", "method": "Plane-wave PAW DFT in our DFT code, at the one k-point (¼, ¼, ¼) and at the film's own fixed lattice. r²SCAN found the structures, with the middle of a smooth cutoff at 330 eV in the searches and then at 540 eV. HSE06, DD-PBE0 and HISS are single points at those structures, at 510 eV. DD-PBE0 has 1/ε∞ = 0.306 of exact exchange, by the film's calculated ε∞, and HISS is a double range-separated hybrid. An even number of electrons was relaxed without spin, and then tested for a lower magnetic state in r²SCAN, but in the hybrids only at saddles with a narrow gap. \"HSE06, relaxed\" is no single point, but has each structure converged again in HSE06. At each charge DFT relaxed starting structures about the site, and for a full shell that stayed there a learned potential proposed more. The lowest form at the site was taken, which needn't be the lowest in the cell. Where hops were searched, it then settled, step by step, into any lower minimum that it reaches with its electrons kept, either over less than 0.2 eV or, if that minimum is no hop away, by a way no higher than its lowest hop. Values are for the settled form unless they say otherwise. H was searched throughout one sphere, of radius 3.5 Å about an O, so its forms lie at different places. At +1 it's a hydroxyl. At −1 it was searched as H⁻ on metal, and separately as a hydroxyl beside two electrons that metals trap within 4.2 Å of the H, and a level takes the lower of those in each method unless it says otherwise. That second search mostly began by drawing two metals together as the O between them made way. It had no learned potential, hops or settling, so how fast its form arises is unknown, and charge 0 wasn't started from it. A hop moves an O or H by over 1.5 Å to another site, or changes what an H is bonded to. It keeps any trapped electrons at every minimum and saddle on its way, and in r²SCAN has a barrier back of at least 0.15 eV. Its barrier is r²SCAN's highest saddle over the start, with no zero-point energy or correction for images. Where it has several, those within 0.1 eV of that one were tested too, and some lower ones, as where its prefactor is large. Its rate adds the waiting time over any of them that lengthens the wait by a quarter or more in some method. An untested one may still be the slowest. A rate is along that one way, and counts no time in any minimum but the start. A hop's end may fall further. A single hop may be undone, so these aren't the activation energies of diffusion. Climbing-image nudged elastic bands (NEBs) ran towards the likeliest neighbouring minima. A saddle was sought at each hump, and any that converged was relaxed down both sides, until saddles, or NEBs with no hump, joined the two ends, or a few rounds had run. The lowest hops found are given, with each sort of end in turn. Rates are from harmonic transition-state theory with quantum modes and no thermal expansion, times Skodje and Truhlar's tunnelling factor for a parabolic barrier. A prefactor is one saddle's rate divided by exp(−barrier/kT), so it includes the zero-point energy, which the barrier leaves out. Every method's rate has r²SCAN's prefactor, in which any other mode within 15 cm⁻¹ of zero counts as 15. The modes are the whole cell's, at the lower cutoff. Structures and charges are r²SCAN's. In, Ga and Zn count as bonded to O within 2.65, 2.35 and 2.5 Å, and to H within 2.45, 2.2 and 2.25. A bond to O is broken or made if it passes that by 0.15 Å on both sides. Coordinates are in Å from the O, the vacant site, the H or the middle of two H.", "film's_making": "The film is modelled by 8 cubic, periodic and stoichiometric cells of 162 atoms, with no surface and no hydrogen of their own. A learned potential cooled each from a melt, at 10 K/ps from 1,900 to 700 K, at no pressure. r²SCAN relaxed the cells to zero pressure, though a cube keeps a shear stress of about 1 GPa, and aged them: it put a vacancy (neutral, and +2) or a proton at each O, or a hydride beside each metal atom, relaxed, undid that and relaxed again, and kept any form that was over 0.04 eV lower with no O–O or metal–metal bond. A wider search can still find lower ones. A sputtered or ALD film isn't made so, and its structure may differ.", "known_errors": "At 34 sites r²SCAN's search was repeated with twice the effort and another seed. Of their 50 lowest barriers, 37 stayed within 0.05 eV. The rest moved by a median of 24%, and three several-fold, mostly as the defect began in another form. At the full cutoff and with opposite finite differences, 12 hops' r²SCAN prefactors moved by 0.08 of a decade (root mean square; 20%), but the harmonic approximation itself wasn't tested. Converged again in cells eight times as large, in r²SCAN at the lower cutoff, 61 barriers moved by 0.10 eV (root mean square; 12% of their mean), and most where the defect rearranges the film widely. Nine more had saddles whose filled level lay over r²SCAN's conduction edge or within 0.3 eV of it, and at least four of those ionised. Even with their electrons kept at the defect, the nine fell by 25% on average (17% in HSE06 at those structures), and two by over 75%. At the same structures, 31 r²SCAN barriers differed in VASP by 0.05 eV (root mean square; 6%). Against the RPA at the same structures, 36 barriers of defects with H were on average 12% lower in r²SCAN, and 7 to 8% in HSE06 and DD-PBE0, while HISS's scattered by 12%. For 24 of bare vacancies, the root mean square difference was 5% in HSE06 and DD-PBE0, 10% in r²SCAN and 14% in HISS. ", "lab_check": "We found no measurement of single hops in a film, or of H⁻'s, so only H⁺'s long-range diffusion was tested. For H⁺ in crystalline In₂O₃, HSE06's diffusivity at 450 °C was 6 times the measured one, within our bar of 30 times, but its activation energy was 44% (0.21 eV) too high, which misses our bar of 25%. In amorphous InGaZnO₄, HSE06's diffusivity (a geometric mean of eight cells) was off from four measured ones by a factor of 12 (from the logarithms' root mean square), within the bar of 30, being about 12 times too low at 100 °C and 19 times too high at 400. Its activation energy was 54% (0.44 eV) over the slope through those four, which misses the bar of 25%, and the other methods' were 46 to 68% over. The search was widened after the first comparison, in which HSE06 had a factor of 14 and 61%. The four are from one study, by way of a later paper's figure, of films rich in H whose ratio we took to be 1:1:1, and don't lie on one line: deuterium's slope up to 200 °C is 0.89 eV, and H's from 300 °C is 1.29. In crystalline ZnO, where we set no bar as measured slopes disagree, HSE06's diffusivity at 300 °C was about 85 times two measured ones, which traps may lower. Models of films' anneals and transistors' drift that were built on like calculations have missed their tests against measurements.", "cell": {"atoms": "Ga36 Zn36 O90", "side_Å": 12.66, "film's_density_g/cm³": 5.17}, "site": "cell 6, site 87, an O that was chosen at random, apart from its cell's others", "charges": [{"charge": "+1", "start": {"hydrogen_is": "a hydroxyl", "hydrogen": [{"nearest_O_Å": 1.013, "next_O_Å": 1.57, "between_those_O_Å": 2.58, "nearest_O's_metals": "Ga at 1.83 Å (4 O), Ga at 1.92 Å (5 O)", "Bader_charge_e": 0.64}]}, "search": "34 relaxations at neighbouring places, 36 NEBs and 48 saddles", "hops": [{"hop": "the proton moves to another O", "saddles_on_the_way": 2, "at_the_highest": "H turns on its O", "H_moves_Å": [2.51], "film's_change": {"furthest_move": "O by 0.57 Å", "move_over_0.5_Å": "1 O"}, "saddle": {"its_unstable_mode_moves_most": "H", "hydrogen": [{"nearest_O_Å": 0.968, "next_O_Å": 2.43, "between_those_O_Å": 2.93, "nearest_O's_metals": "Ga at 1.86 Å (4 O), Ga at 1.95 Å (4 O)", "Bader_charge_e": 0.6}], "atoms_within_3.5_Å_of_the_moving_H_xyz": "H 0.00 0.00 0.00; O -0.80 0.51 -0.18; Ga -0.28 1.48 -1.79; Ga -2.29 -0.37 0.48; O 1.33 0.97 1.79; O 2.13 -1.37 -0.12; O 1.47 1.53 -1.40; O -0.16 -1.28 -2.22; Ga 1.92 -0.75 1.66; Zn 1.81 2.19 0.39; Zn 2.45 -0.11 -1.63; O 0.68 -2.08 2.10; O -2.55 -1.86 -0.63; O -2.18 -0.97 2.18; Zn 1.04 -2.66 -1.64; Ga -1.90 -1.64 -2.41", "imaginary_wavenumber_cm⁻¹": 246}, "end": {"hydrogen_is": "a hydroxyl", "hydrogen": [{"nearest_O_Å": 1.042, "next_O_Å": 1.45, "between_those_O_Å": 2.47, "nearest_O's_metals": "Ga at 1.84 Å (4 O), Zn at 1.95 Å (6 O), Zn at 2.36 Å (5 O)", "Bader_charge_e": 0.63}]}, "end_over_the_start_eV": {"r²SCAN": 0.07, "HSE06": 0.07, "DD-PBE0": 0.06, "HISS": 0.04, "HSE06, relaxed": 0.07}, "barrier_eV": {"r²SCAN": 0.23, "HSE06": 0.25, "DD-PBE0": 0.23, "HISS": 0.19, "HSE06, relaxed": 0.25}, "barrier's_range_across_methods": {"eV": 0.05, "percent_of_their_mean": 23}, "zero-point_change_eV": 0.01, "rates": {"100 °C": {"prefactor_THz": 3.3, "log10_of_the_rate_per_second": {"r²SCAN": 9.4, "HSE06": 9.2, "DD-PBE0": 9.5, "HISS": 9.9, "HSE06, relaxed": 9.2}, "range_in_decades": 0.7, "H's_rate_over_D's": 1.0}, "250 °C": {"prefactor_THz": 4.4, "log10_of_the_rate_per_second": {"r²SCAN": 10.4, "HSE06": 10.3, "DD-PBE0": 10.5, "HISS": 10.8, "HSE06, relaxed": 10.3}, "range_in_decades": 0.5, "H's_rate_over_D's": 1.0}, "400 °C": {"prefactor_THz": 5.3, "log10_of_the_rate_per_second": {"r²SCAN": 11.0, "HSE06": 10.9, "DD-PBE0": 11.0, "HISS": 11.3, "HSE06, relaxed": 10.9}, "range_in_decades": 0.4, "H's_rate_over_D's": 1.1}}}, {"hop": "the proton moves to another O", "saddles_on_the_way": 1, "H_moves_Å": [0.47], "film's_change": {"furthest_move": "O by 0.86 Å", "move_over_0.5_Å": "3 O and 1 Ga", "bonds_broken": "1 Ga–O and 1 Zn–O", "bonds_made": "1 Ga–O and 2 Zn–O"}, "saddle": {"its_unstable_mode_moves_most": "Ga", "hydrogen": [{"nearest_O_Å": 0.984, "next_O_Å": 2.02, "between_those_O_Å": 2.99, "nearest_O's_metals": "Ga at 1.91 Å (4 O), Zn at 2.07 Å (4 O)", "Bader_charge_e": 0.6}], "moving_O's_metals": "Ga at 1.80 Å (4 O), Ga at 1.84 Å (4 O), Ga at 2.33 Å (5 O)", "atoms_within_3.5_Å_of_the_moving_O_xyz": "O 0.00 0.00 0.00; Ga -1.33 -0.50 1.11; Ga 0.63 1.31 -1.13; H 1.26 0.45 1.52; Ga -0.85 -1.55 -1.51; O -1.64 -2.09 0.09; O 0.85 -1.88 -1.88; O 2.41 1.37 -0.77; O -2.60 0.81 1.16; O -0.48 2.78 -0.89; O 2.01 0.65 2.12; O 0.48 0.87 -2.88; O -1.16 -1.07 2.83; O -1.73 -0.79 -2.89", "imaginary_wavenumber_cm⁻¹": 151}, "end": {"hydrogen_is": "a hydroxyl", "hydrogen": [{"nearest_O_Å": 0.976, "next_O_Å": 2.2, "between_those_O_Å": 3.16, "nearest_O's_metals": "Ga at 1.92 Å (4 O), Zn at 2.06 Å (4 O)", "Bader_charge_e": 0.59}]}, "end_over_the_start_eV": {"r²SCAN": 0.57, "HSE06": 0.57, "DD-PBE0": 0.54, "HISS": 0.5, "HSE06, relaxed": 0.57}, "barrier_eV": {"r²SCAN": 0.78, "HSE06": 0.8, "DD-PBE0": 0.79, "HISS": 0.78, "HSE06, relaxed": 0.8}, "barrier's_range_across_methods": {"eV": 0.02, "percent_of_their_mean": 3}, "zero-point_change_eV": 0.01, "rates": {"100 °C": {"prefactor_THz": 29.0, "log10_of_the_rate_per_second": {"r²SCAN": 3.0, "HSE06": 2.7, "DD-PBE0": 2.8, "HISS": 2.9, "HSE06, relaxed": 2.7}, "range_in_decades": 0.3, "H's_rate_over_D's": 0.8}, "250 °C": {"prefactor_THz": 40.0, "log10_of_the_rate_per_second": {"r²SCAN": 6.1, "HSE06": 5.9, "DD-PBE0": 6.0, "HISS": 6.1, "HSE06, relaxed": 5.9}, "range_in_decades": 0.2, "H's_rate_over_D's": 0.8}, "400 °C": {"prefactor_THz": 47.0, "log10_of_the_rate_per_second": {"r²SCAN": 7.9, "HSE06": 7.7, "DD-PBE0": 7.8, "HISS": 7.8, "HSE06, relaxed": 7.7}, "range_in_decades": 0.2, "H's_rate_over_D's": 0.9}}}, {"hop": "the proton moves to another O", "saddles_on_the_way": 2, "H_moves_Å": [2.41], "film's_change": {"furthest_move": "Zn by 0.51 Å", "move_over_0.5_Å": "1 Zn", "bonds_broken": "1 Zn–O"}, "saddle": {"its_unstable_mode_moves_most": "H", "hydrogen": [{"nearest_O_Å": 1.225, "next_O_Å": 1.32, "between_those_O_Å": 2.53, "nearest_O's_metals": "Ga at 1.93 Å (4 O), Zn at 2.06 Å (4 O), Zn at 2.32 Å (4 O), Zn at 2.49 Å (5 O)", "Bader_charge_e": 0.61}], "atoms_within_3.5_Å_of_the_moving_H_xyz": "H 0.00 0.00 0.00; O 1.12 -0.49 0.11; O -1.09 0.75 -0.02; Ga 1.20 -0.03 1.98; Zn 1.82 0.59 -1.51; O -0.80 -0.86 -2.18; Ga -0.90 1.94 -1.48; O 0.88 2.24 -1.27; Zn 0.41 -2.18 -1.58; Ga -2.71 0.21 0.63; O 0.06 -1.46 2.38; O 0.78 1.72 2.13; Zn 1.18 2.78 0.58; O 1.64 -0.89 -2.81; O -0.29 -3.41 0.03; O -3.16 -1.30 -0.44; Zn 2.79 -2.09 0.12", "imaginary_wavenumber_cm⁻¹": 1193}, "end": {"hydrogen_is": "a hydroxyl", "hydrogen": [{"nearest_O_Å": 0.982, "next_O_Å": 2.31, "between_those_O_Å": 3.08, "nearest_O's_metals": "Ga at 1.98 Å (4 O), Zn at 2.12 Å (4 O), Zn at 2.16 Å (4 O)", "Bader_charge_e": 0.61}]}, "end_over_the_start_eV": {"r²SCAN": 0.81, "HSE06": 0.87, "DD-PBE0": 0.87, "HISS": 0.87, "HSE06, relaxed": 0.87}, "barrier_eV": {"r²SCAN": 1.13, "HSE06": 1.22, "DD-PBE0": 1.27, "HISS": 1.33, "HSE06, relaxed": 1.22}, "barrier's_range_across_methods": {"eV": 0.2, "percent_of_their_mean": 16}, "zero-point_change_eV": -0.12, "rates": {"100 °C": {"prefactor_THz": 1200.0, "log10_of_the_rate_per_second": {"r²SCAN": -0.2, "HSE06": -1.4, "DD-PBE0": -2.1, "HISS": -2.9, "HSE06, relaxed": -1.5}, "range_in_decades": 2.7, "H's_rate_over_D's": 5.1}, "250 °C": {"prefactor_THz": 290.0, "log10_of_the_rate_per_second": {"r²SCAN": 3.6, "HSE06": 2.7, "DD-PBE0": 2.2, "HISS": 1.6, "HSE06, relaxed": 2.7}, "range_in_decades": 1.9, "H's_rate_over_D's": 2.9}, "400 °C": {"prefactor_THz": 150.0, "log10_of_the_rate_per_second": {"r²SCAN": 5.7, "HSE06": 5.0, "DD-PBE0": 4.7, "HISS": 4.2, "HSE06, relaxed": 5.0}, "range_in_decades": 1.5, "H's_rate_over_D's": 2.3}}}]}, {"charge": "−1", "start": {"hydrogen_is": "H on metal", "hydrogen": [{"nearest_O_Å": 2.579, "its_metals": "Zn at 1.57 Å (3 O), Zn at 1.99 Å (4 O)", "Bader_charge_e": -0.38}]}, "search": "43 relaxations at neighbouring places, 21 NEBs and 28 saddles", "ionising": "It can give electrons to the conduction band, as it becomes a hydroxyl. In r²SCAN the lowest such way found has its top 1.41 eV over the start. That is only an upper bound, and has no rate, since the band lies well over its true edge at this k-point.", "hops": [{"hop": "H moves among the metals", "saddles_on_the_way": 2, "at_the_highest": "a rearrangement on the way", "H_moves_Å": [2.1], "film's_change": {"furthest_move": "O by 1.30 Å", "move_over_0.5_Å": "3 O and 1 Zn", "bonds_broken": "3 Zn–O", "bonds_made": "2 Zn–O"}, "saddle": {"its_unstable_mode_moves_most": "H", "hydrogen": [{"nearest_O_Å": 2.504, "its_metals": "Zn at 1.73 Å (4 O), Zn at 2.25 Å (4 O)", "Bader_charge_e": -0.45}], "atoms_within_3.5_Å_of_the_moving_H_xyz": "H 0.00 0.00 0.00; Zn -0.60 1.11 -1.19; Zn 1.23 -1.47 -1.17; Zn -0.48 1.30 1.84; O 1.06 0.49 -2.21; O -1.60 -1.98 0.80; O -0.66 2.61 0.42; O 0.36 -0.14 2.80; O -2.36 0.28 -1.55; O 2.66 1.02 0.64; Zn -1.22 -1.23 2.52; O 1.23 -2.85 0.26; Zn 2.54 1.33 -1.31; O -2.33 0.50 2.49", "imaginary_wavenumber_cm⁻¹": 280}, "end": {"hydrogen_is": "H on metal", "hydrogen": [{"nearest_O_Å": 2.614, "its_metals": "Zn at 1.66 Å (3 O), Zn at 1.82 Å (4 O)", "Bader_charge_e": -0.43}]}, "end_over_the_start_eV": {"r²SCAN": 0.02, "HSE06": 0.01, "DD-PBE0": -0.03, "HISS": -0.08, "HSE06, relaxed": 0.01}, "barrier_eV": {"r²SCAN": 0.43, "HSE06": 0.4, "DD-PBE0": 0.37, "HISS": 0.36, "HSE06, relaxed": 0.4}, "barrier's_range_across_methods": {"eV": 0.07, "percent_of_their_mean": 18}, "zero-point_change_eV": -0.03, "other_saddles_that_slow_it": [{"over_r²SCAN's_highest_eV": {"r²SCAN": -0.14, "HSE06": -0.11, "DD-PBE0": -0.09, "HISS": -0.06}, "imaginary_wavenumber_cm⁻¹": 91, "zero-point_change_eV": -0.02, "prefactor_THz": {"100 °C": 7.5, "250 °C": 7.0, "400 °C": 6.7}}], "rates": {"100 °C": {"prefactor_THz": 14.0, "log10_of_the_rate_per_second": {"r²SCAN": 7.4, "HSE06": 7.8, "DD-PBE0": 8.1, "HISS": 8.2, "HSE06, relaxed": 7.8}, "range_in_decades": 0.8, "H's_rate_over_D's": 1.6}, "250 °C": {"prefactor_THz": 12.0, "log10_of_the_rate_per_second": {"r²SCAN": 8.9, "HSE06": 9.2, "DD-PBE0": 9.4, "HISS": 9.5, "HSE06, relaxed": 9.2}, "range_in_decades": 0.6, "H's_rate_over_D's": 1.4}, "400 °C": {"prefactor_THz": 11.0, "log10_of_the_rate_per_second": {"r²SCAN": 9.8, "HSE06": 10.0, "DD-PBE0": 10.1, "HISS": 10.2, "HSE06, relaxed": 10.0}, "range_in_decades": 0.4, "H's_rate_over_D's": 1.3}}, "notes": ["Its rates, and H's over D's (in r²SCAN), count the other saddle given too, while the barrier and the prefactor beside them are those of r²SCAN's highest alone. A height over it is from single points at both saddles, as the search left them, with spin tested only at a narrow gap. Relaxed HSE06 takes HSE06's."]}, {"hop": "H moves among the metals", "saddles_on_the_way": 1, "H_moves_Å": [2.8], "film's_change": {"furthest_move": "O by 1.60 Å", "move_over_0.5_Å": "3 O and 1 Zn", "bonds_broken": "2 Zn–O", "bonds_made": "1 Ga–O and 2 Zn–O"}, "saddle": {"its_unstable_mode_moves_most": "O", "hydrogen": [{"nearest_O_Å": 2.283, "its_metals": "Zn at 1.64 Å (4 O), Ga at 1.76 Å (4 O)", "Bader_charge_e": -0.44}], "moving_O's_metals": "Ga at 1.82 Å (4 O), Zn at 1.91 Å (4 O), Zn at 2.35 Å (4 O), Zn at 2.43 Å (5 O)", "atoms_within_3.5_Å_of_the_moving_O_xyz": "O 0.00 0.00 0.00; Ga 1.80 -0.16 0.20; Zn -1.62 -0.75 -0.68; H 0.27 2.26 0.11; Zn -0.79 1.92 -1.09; Zn -0.17 -0.02 2.42; O 1.72 -0.89 1.93; O -2.60 1.13 -0.73; O 2.72 1.45 0.08; O -2.30 -2.03 0.59; O -1.98 0.76 2.33; O 2.83 -1.13 -1.04; O -1.84 -1.28 -2.51; Zn -2.39 2.24 1.08", "imaginary_wavenumber_cm⁻¹": 138}, "end": {"hydrogen_is": "H on metal", "hydrogen": [{"nearest_O_Å": 2.347, "its_metals": "Zn at 1.81 Å (3 O), Ga at 1.84 Å (4 O), Zn at 2.22 Å (4 O)", "Bader_charge_e": -0.5}]}, "end_over_the_start_eV": {"r²SCAN": 0.2, "HSE06": 0.13, "DD-PBE0": 0.13, "HISS": 0.17, "HSE06, relaxed": 0.13}, "barrier_eV": {"r²SCAN": 0.79, "HSE06": 0.78, "DD-PBE0": 0.82, "HISS": 0.94, "HSE06, relaxed": 0.78}, "barrier's_range_across_methods": {"eV": 0.15, "percent_of_their_mean": 19}, "zero-point_change_eV": -0.01, "rates": {"100 °C": {"prefactor_THz": 6.4, "log10_of_the_rate_per_second": {"r²SCAN": 2.2, "HSE06": 2.2, "DD-PBE0": 1.7, "HISS": 0.1, "HSE06, relaxed": 2.2}, "range_in_decades": 2.1, "H's_rate_over_D's": 0.8}, "250 °C": {"prefactor_THz": 6.4, "log10_of_the_rate_per_second": {"r²SCAN": 5.2, "HSE06": 5.3, "DD-PBE0": 4.9, "HISS": 3.8, "HSE06, relaxed": 5.2}, "range_in_decades": 1.5, "H's_rate_over_D's": 0.9}, "400 °C": {"prefactor_THz": 6.4, "log10_of_the_rate_per_second": {"r²SCAN": 6.9, "HSE06": 6.9, "DD-PBE0": 6.6, "HISS": 5.8, "HSE06, relaxed": 6.9}, "range_in_decades": 1.2, "H's_rate_over_D's": 0.9}}}]}], "note_on_the_runs": "A run of rough relaxations has up to four, with the time of all and the steps of the longest.", "run_times": ["rough r²SCAN relaxations of a search, in our DFT code, 22 runs (163 atoms): 240 to 1,367 s each on 4 vCPUs (AMD EPYC, Intel Xeon).", "rough r²SCAN bands, with their saddles and descents, in our DFT code, 33 runs (163 atoms): 257 to 3,790 s each on 8 vCPUs (AMD EPYC, Intel Xeon).", "rough r²SCAN bands, with their saddles and descents, in our DFT code, 24 runs (163 atoms): 281 to 2,939 s each on 4 vCPUs (AMD EPYC, Intel Xeon).", "r²SCAN saddle search and single point, in our DFT code, 6 runs (163 atoms): 178 to 643 s each on 8 vCPUs (AMD EPYC, Intel Xeon).", "single points in HSE06, DD-PBE0, HISS, with the search for lower states, in our DFT code, 10 runs (163 atoms): 39 to 61 s each on one H100.", "HSE06 saddle search and single point, in our DFT code, 5 runs (163 atoms): 29 to 47 s each on one H100.", "r²SCAN relaxation and single point, in our DFT code, 5 runs (163 atoms): 143 to 219 s each on 8 vCPUs (AMD EPYC).", "HSE06 relaxation and single point, in our DFT code, 5 runs (163 atoms): 21 to 27 s each on one H100.", "the whole cell's rough r²SCAN force constants, by finite differences, in our DFT code, 9 runs (163 atoms): 158 to 208 s each on one H100.", "single points in r²SCAN, HSE06, DD-PBE0, HISS, with the search for lower states, in our DFT code, 4 runs (163 atoms): 37 to 38 s each on one H100."]}